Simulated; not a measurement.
{"formula": "KH3Se2O6", "space_group": "Pbcn", "property": "relaxed structure and ground state", "method": {"name": "vdW-DF-cx", "program": "VASP 6.6.1", "in_general": "The crystal is relaxed with density functional theory in VASP, a plane-wave PAW code, using vdW-DF-cx, a nonlocal van der Waals functional, with spin. DFT starts from a learned potential's guess (PET-MAD or PET-OMat) where that lies near the starting structure, and from the starting structure too where the guess goes far. A few collinear magnetic orders are tried wherever a moment survives, and the relaxation keeps the starting symmetry unless such an order lowers it. All this is at 0 K, for perfectly ordered crystals, without zero-point energy, spin–orbit coupling or a Hubbard U. VASP gives the energies, forces and stresses, and our own optimiser moves the atoms and the cell, with the stress corrected for the finite cutoff.", "caveats": ["In the real crystal, the H of each of the shortest hydrogen bonds lies in one of two places at random. Here it lies midway between them."]}, "values": {"volume_Å3_per_atom": 13.1, "density_g_per_cm3": 3.13, "formation_energy_eV_per_atom": -1.08, "band_gap_eV": 4.48, "least_direct_gap_eV": 4.48, "magnetic_order": "none"}, "structure": {"cell": {"a": 16.038, "b": 6.199, "c": 6.326}, "sites": [["K", "4c", 0, 0.185, 0.25], ["H", "4c", 0, 0.6206, 0.25], ["H", "8d", 0.1733, 0.0618, 0.5347], ["Se", "8d", 0.1509, 0.3157, 0.798], ["O", "8d", 0.0643, 0.3905, 0.6464], ["O", "8d", 0.111, 0.1064, 0.9356], ["O", "8d", 0.21, 0.1831, 0.5968]], "relaxed_in": "vdW-DF-cx", "starting_structure": "a calculated one from the Materials Project", "before_relaxation": {"space_group": "Pbcn", "cell": {"a": 16.252, "b": 6.403, "c": 6.478}, "sites": [["K", "4c", 0, 0.1886, 0.25], ["H", "4c", 0, 0.6233, 0.25], ["H", "8d", 0.172, 0.0585, 0.531], ["Se", "8d", 0.1502, 0.308, 0.7908], ["O", "8d", 0.0634, 0.3866, 0.6491], ["O", "8d", 0.1112, 0.1091, 0.9328], ["O", "8d", 0.2069, 0.1785, 0.5914]]}}, "notes_on_the_results": {"notes": ["Relaxed KH₃Se₂O₆: space group Pbcn, 48 atoms in the primitive cell, 13.10 Å³ per atom, 3.13 g/cm³", "Neighbours: K has 8 O at 2.71 to 3.00 Å. H1 has 2 O at 1.22 Å (174° apart). H2 has 1 O at 1.03 Å, and faces 1 O at 1.57 Å (O–H···O 175°). Se has 3 O (1 at 1.69, 1 at 1.75 and 1 at 1.79 Å) [SeO₃ trigonal pyramid]. O1 has 1 H at 1.22 Å, 1 Se at 1.75 Å and 2 K at 2.90 and 3.00 Å. O2 has 1 H at 1.57 Å on another atom, 1 Se at 1.69 Å and 2 K at 2.71 and 2.79 Å. O3 has 1 H at 1.03 Å and 1 Se at 1.79 Å. The shortest K–K distance is 3.91 Å.", "The strongest bonds, judged by their lengths, form layers, and the shortest contact between those is Se–O at 2.92 Å.", "Formation energy: −1.080 eV per atom, from bcc K (space group Im-3m), H₂ molecules, trigonal Se (space group P3_121) and O₂ molecules.", "Magnetism: no moments survive from a start with parallel spins.", "Band gap (vdW-DF-cx): 4.48 eV, direct, at Γ."]}, "run_times": {"this_calculation": ["The learned potential PET-MAD, first guess at the structure, which DFT may not use (48 atoms): 16 s on 4 vCPUs (AMD EPYC).", "VASP, vdW-DF-cx single point (48 atoms, 8 k-points, spin-polarised, light settings): 5.0 min on 32 vCPUs (AMD EPYC).", "The learned potential PET-OMat, finite-difference Hessian to precondition DFT's relaxation, 2 runs (48 atoms): 12 to 13 s each on 4 vCPUs (AMD EPYC).", "VASP, vdW-DF-cx relaxation, 2 runs (48 atoms): 9.7 min (8 k-points, 6 steps) and 13 min (32 k-points, 3 steps) on 32 vCPUs (AMD EPYC).", "VASP, vdW-DF-cx single point with band energies (48 atoms, 18 k-points, bands at 40 k-points): 9.3 min on 32 vCPUs (AMD EPYC).", "Together these used 20 vCPU-hours."]}}